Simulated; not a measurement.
{"formula": "ZrSn2Br8", "space_group": "C2/m", "property": "orbital make-up of the electronic states", "method": {"name": "r²SCAN+rVV10, with Löwdin's projections of the states", "program": "our DFT code", "known_error": "In our tests on 61 crystals, our DFT code and VASP agreed within 0.05 eV on a centre and 1 point on a share nine times in ten, but another choice of orbitals often changes a share by 10 to 60% of itself, and typically moves a centre by 0.1 eV, or by 0.3 for an early metal's d and 0.7 for a metal's p."}, "notes": ["Our DFT code projects the states on free atoms' orbitals, made orthogonal by Löwdin's method, and our own script averages over energy, so counts and shares are approximate.", "A shell's centre is the mean energy of the middle 80% of its filled states, over all its element's atoms, and its marks are the means around their 10% and 90% points. Its count includes its share of the bonds, so a formally empty shell has one too.", "Energies are from the valence-band top, and states are counted down to −17 eV. A shell may have gaps between its marks, so its centre is a mean and needn't be a level. Weight in a distant band can pull a mark far out, and the centre too.", "The shares of the highest filled and the lowest empty state are means over any states that are degenerate with them. Those within 0.3 eV can differ, since a flatter band nearby can outweigh that state.", "The rest of the states lies in shells that aren't named, such as most elements' outer s, or in no orbital, as between the atoms. Most metals' empty p shells aren't projected on, so their neighbours' counts and shares take in part of that weight.", "These states are calculated without spin–orbit coupling, which would split Br 4p and Sn 5p.", "The remaining notes are on the crystal's structure and ground state.", "The gap of a halide in r²SCAN+rVV10 is typically 25 to 35% too narrow, by our tests."], "structure": {"cell": {"a": 12.114, "b": 9.335, "c": 6.71, "beta": 109.65}, "sites": [["Zr", "2a", 0, 0, 0], ["Sn", "4i", 0.3295, 0, 0.5179], ["Br", "4i", 0.1195, 0, 0.75], ["Br", "4i", 0.4228, 0, 0.2066], ["Br", "8j", 0.1462, 0.1979, 0.2334]], "relaxed_in": "r²SCAN+rVV10", "starting_structure": "a calculated one from the Alexandria database"}, "values": {"filled_shells": {"Zr 4d": {"electrons_per_atom": 2.5, "centre_eV": null, "lower_mark_eV": null, "upper_mark_eV": -1.0}, "Sn 5s": {"electrons_per_atom": 1.9, "centre_eV": -4.71, "lower_mark_eV": -7.1, "upper_mark_eV": -0.2}, "Sn 5p": {"electrons_per_atom": 1.4, "centre_eV": null, "lower_mark_eV": null, "upper_mark_eV": -1.2}, "Br 4p": {"electrons_per_atom": 5.3, "centre_eV": -1.88, "lower_mark_eV": -3.6, "upper_mark_eV": -0.5}}, "shares_within_0.3_eV_of_the_valence_band_top_percent": {"Br 4p": 72, "Sn 5s": 21, "Sn 5p": 4, "Zr 4d": 2, "the rest": 1}, "shares_within_0.3_eV_of_the_conduction_band_bottom_percent": {"Zr 4d": 74, "Sn 5p": 13, "Br 4p": 10, "the rest": 3}, "shares_of_the_highest_filled_state_percent": {"Br 4p": 73, "Sn 5s": 21, "Sn 5p": 5, "the rest": 1}, "shares_of_the_lowest_empty_state_percent": {"Zr 4d": 77, "Sn 5p": 17, "Br 4p": 4, "the rest": 3}}, "ground_state": {"method": "r²SCAN+rVV10", "program": "our DFT code", "energy_above_hull_meV_per_atom": 45, "magnetic_order": "none"}, "notes_on_the_results": {"notes": ["Part of Zr 4d lies far down, among the s bands, which pull its lower mark down to −10.0 eV, and can pull its centre too, which comes out at −2.98 eV, so neither is given as a value.", "Part of Sn 5p lies far down, among the s bands, which pull its lower mark down to −14.2 eV, and can pull its centre too, which comes out at −4.00 eV, so neither is given as a value."]}, "run_times": {"this_property": ["Our DFT code, r²SCAN+rVV10 single point with density of states (11 atoms, 4×4×4 k-mesh, 576-point k-mesh for the density of states): 43 s on 16 vCPUs (Intel Xeon)."]}}